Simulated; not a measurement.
{"series": "Rh in place of Al at the grain boundaries of RhAl (CsCl type)", "what_changes": "the boundary", "about": "These values are gathered from the members' own records, and the series may have further members that aren't given here. A pair of members is compared in the methods that have both. The methods disagree on it if two put it in opposite orders, each by more than any stated margin, and it's otherwise too close to tell if one is within that margin. Signs are counted likewise. A percentage is null where the mean size is within the margin. Agreement between methods doesn't show that they're right.", "quantities": [{"quantity": "segregation energy, in eV: the guest's lowest form at the boundary less its lowest in the bulk, so negative where it's bound", "methods_and_checks": ["r²SCAN relaxations, from a learned potential's search, with the other methods as single points on those structures, scaled to their own lattices. They're at 0 K, with one guest in a small periodic cell. A guest is kept to its named sort of site, in the bulk too, though it may prefer another. In our tests on 6 cases in conducting compounds, twice the area moved the lowest segregation energy by 0.03 eV on average (3% of the mean size, and at most 0.05 eV), and the change in the work of separation by 0.02 eV on average (2% of the mean size, and at most 0.03 eV). Harder searches on other potentials found a form over 0.05 eV lower, in the bulk or at the boundary, in 1 of 20 random cases, and on the faces in 1 of 20. The wider cells were of NiAl, RuAl and TiN, the searches were in those, ZrN and TaN, and neither had a silicide or an antisite. Too few measurements could be compared to pass or fail our segregation energies in conducting compounds. Against the only one, a loosely measured free energy in NiAl, r²SCAN bound the guest too strongly, by 438% of the measured size."], "members": [{"member": "Σ3 (112)[1-10] symmetric tilt boundary", "r²SCAN": -0.99, "PBEsol": -0.91, "RPBE": -0.88}, {"member": "Σ5 (310)[001] symmetric tilt boundary", "r²SCAN": -1.03, "PBEsol": -0.95, "RPBE": -0.9}, {"member": "Σ3 (111)[1-10] symmetric tilt boundary", "r²SCAN": -0.5, "PBEsol": -0.4, "RPBE": -0.41}], "agreement": {"margin": 0.05, "all methods": {"on_each_member's_sign": {"agree": 3, "disagree": 0}, "on_each_pair's_order": {"agree": 2, "disagree": 0, "too_close_to_tell": 1}}, "PBEsol against r²SCAN": {"on_each_member's_sign": {"agree": 3, "disagree": 0}, "on_each_pair's_order": {"agree": 2, "disagree": 0, "too_close_to_tell": 1}, "mean_difference": 0.0867, "mean_absolute_difference_as_percent_of_the_mean_size": 10.3, "mean_absolute_difference_in_changes_between_members_as_percent_of_their_mean_size": 3.8}, "RPBE against r²SCAN": {"on_each_member's_sign": {"agree": 3, "disagree": 0}, "on_each_pair's_order": {"agree": 2, "disagree": 0, "too_close_to_tell": 1}, "mean_difference": 0.11, "mean_absolute_difference_as_percent_of_the_mean_size": 13.1, "mean_absolute_difference_in_changes_between_members_as_percent_of_their_mean_size": 7.5}}}, {"quantity": "change in the ideal work of separation, in eV for each guest, when the boundary is parted into two free faces, with the guest in its lowest form on or just under either face", "methods_and_checks": ["r²SCAN relaxations, from a learned potential's search, with the other methods as single points on those structures, scaled to their own lattices. They're at 0 K, with one guest in a small periodic cell. A guest is kept to its named sort of site, in the bulk too, though it may prefer another. In our tests on 6 cases in conducting compounds, twice the area moved the lowest segregation energy by 0.03 eV on average (3% of the mean size, and at most 0.05 eV), and the change in the work of separation by 0.02 eV on average (2% of the mean size, and at most 0.03 eV). Harder searches on other potentials found a form over 0.05 eV lower, in the bulk or at the boundary, in 1 of 20 random cases, and on the faces in 1 of 20. The wider cells were of NiAl, RuAl and TiN, the searches were in those, ZrN and TaN, and neither had a silicide or an antisite. Too few measurements could be compared to pass or fail our changes to cohesion in conducting compounds. r²SCAN had the right sign for 0 of 2 guests that mechanical tests find to strengthen NiAl's boundaries, or for 2 of 2 with the guest left where the cut finds it. No other compound was checked."], "members": [{"member": "Σ3 (112)[1-10] symmetric tilt boundary", "r²SCAN": 0.65, "PBEsol": 0.97, "RPBE": 0.43}, {"member": "Σ5 (310)[001] symmetric tilt boundary", "r²SCAN": 0.02, "PBEsol": 0.27, "RPBE": -0.16}, {"member": "Σ3 (111)[1-10] symmetric tilt boundary", "note": "So its faces are metastable, and the value of a guest that disturbs them is unsure by up to about 0.3 eV. ", "r²SCAN": -0.61, "PBEsol": -0.55, "RPBE": -0.6}], "agreement": {"margin": 0.05, "all methods": {"on_each_member's_sign": {"agree": 2, "disagree": 1}, "on_each_pair's_order": {"agree": 3, "disagree": 0}}, "PBEsol against r²SCAN": {"on_each_member's_sign": {"agree": 2, "disagree": 0, "too_close_to_tell": 1}, "on_each_pair's_order": {"agree": 3, "disagree": 0}, "mean_difference": 0.21, "mean_absolute_difference_as_percent_of_the_mean_size": 49.2, "mean_absolute_difference_in_changes_between_members_as_percent_of_their_mean_size": 20.6}, "RPBE against r²SCAN": {"on_each_member's_sign": {"agree": 2, "disagree": 0, "too_close_to_tell": 1}, "on_each_pair's_order": {"agree": 3, "disagree": 0}, "mean_difference": -0.13, "mean_absolute_difference_as_percent_of_the_mean_size": 32.0, "mean_absolute_difference_in_changes_between_members_as_percent_of_their_mean_size": 18.3}}}]}